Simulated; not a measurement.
{"series": "A film of polar (Pca2₁) Hf₀.₅Zr₀.₅O₂, at the polar bulk's lattice, between V-ended VN(111) electrodes", "what_changes": "the film's orientation", "about": "These values are gathered from the members' own records, and the series may have further members that aren't given here. A pair of members is compared in the methods that have both. The methods disagree on it if two put it in opposite orders, each by more than any stated margin, and it's otherwise too close to tell if one is within that margin. Signs are counted likewise. A percentage is null where the mean size is within the margin. Agreement between methods doesn't show that they're right.", "quantities": [{"quantity": "the electron barrier at the top electrode, with the polarisation pointing towards it, with HSE06's band edges, in eV", "methods_and_checks": ["Each is a shorted, periodic stack at 0 K, relaxed in r²SCAN+rVV10 in VASP from one domain, with interfaces that the learned potential PET-MAD proposed. The other methods are single points on that structure. The electrodes are strained onto the film, by amounts and in cells that can differ between members. An alloy is one ordered arrangement. A stack with an electrode of pure Fe, Co or Ni has collinear spin, and any other has no spin, even if it's magnetic. A barrier is the distance from the Fermi level to the film's band edge, extrapolated to its outermost cations along the straight line of the electrostatic potential at its middle's atoms, whose slope is the field. In a polar (001) fluorite that line is fitted with a tail from each face, which falls to 31% a plane, so its field is the one that the middle would have without the faces' distortions. The values with HSE06's edges are r²SCAN+rVV10's, moved by HSE06's shift of the edge in the film's bulk, so for one bulk their changes are r²SCAN+rVV10's own. These ideal interfaces miss our marks against measured ones, which are rough, oxidised and full of defects. Our 52 barriers with HSE06's edges are a mean of 0.6 eV (28%) off, counting three that we couldn't calculate as wholly wrong, and their changes between electrodes 0.47 eV (94%), with 71% of signs right. In GaN the Fermi level always came out too near the valence band, by up to 1.2 eV. In our own tests, HSE06 in the whole stack differed from its edges alone by a mean of 0.15 eV, and by up to 0.7 (25%). An electrode twice as thick moved two stacks' barriers by up to 0.07 eV (3%), and Quantum ESPRESSO matched VASP's PBEsol barriers to a mean of 0.01 eV (under 1%). Faces of nearly the same energy can have very different barriers, and the search can miss a lower one. Between HfO₂, Hf₀.₅Zr₀.₅O₂ and ZrO₂ on one electrode, beyond the usual shift between those films, 30% of the barriers differed by over 0.25 eV (14% of their mean), and the worst by 2.5 eV, which can reverse the change on switching. So such a difference may come from the face that was found, and not from the film or electrode."], "members": [{"member": "(001), 8 cation planes thick", "note": "Its cell has 79 Å², with an electrode strained by up to 5%.", "HSE06's edges on r²SCAN+rVV10's line-up": 2.1}, {"member": "(111), 6 cation planes thick", "note": "Its cell has 45 Å², with an electrode strained by up to 7%. It has doubts on a distorted electrode.", "HSE06's edges on r²SCAN+rVV10's line-up": 1.39}]}, {"quantity": "the electron barrier at the top electrode, with the polarisation pointing towards it, in eV", "methods_and_checks": ["Each is a shorted, periodic stack at 0 K, relaxed in r²SCAN+rVV10 in VASP from one domain, with interfaces that the learned potential PET-MAD proposed. The other methods are single points on that structure. The electrodes are strained onto the film, by amounts and in cells that can differ between members. An alloy is one ordered arrangement. A stack with an electrode of pure Fe, Co or Ni has collinear spin, and any other has no spin, even if it's magnetic. A barrier is the distance from the Fermi level to the film's band edge, extrapolated to its outermost cations along the straight line of the electrostatic potential at its middle's atoms, whose slope is the field. In a polar (001) fluorite that line is fitted with a tail from each face, which falls to 31% a plane, so its field is the one that the middle would have without the faces' distortions. These ideal interfaces miss our marks against measured ones, which are rough, oxidised and full of defects. Our 52 barriers with HSE06's edges are a mean of 0.6 eV (28%) off, counting three that we couldn't calculate as wholly wrong, and their changes between electrodes 0.47 eV (94%), with 71% of signs right. In GaN the Fermi level always came out too near the valence band, by up to 1.2 eV. In our own tests, HSE06 in the whole stack differed from its edges alone by a mean of 0.15 eV, and by up to 0.7 (25%). An electrode twice as thick moved two stacks' barriers by up to 0.07 eV (3%), and Quantum ESPRESSO matched VASP's PBEsol barriers to a mean of 0.01 eV (under 1%). Faces of nearly the same energy can have very different barriers, and the search can miss a lower one. Between HfO₂, Hf₀.₅Zr₀.₅O₂ and ZrO₂ on one electrode, beyond the usual shift between those films, 30% of the barriers differed by over 0.25 eV (14% of their mean), and the worst by 2.5 eV, which can reverse the change on switching. So such a difference may come from the face that was found, and not from the film or electrode."], "members": [{"member": "(001), 8 cation planes thick", "note": "Its cell has 79 Å², with an electrode strained by up to 5%.", "r²SCAN+rVV10": 1.68, "PBEsol": 1.46, "LDA": 1.42, "RPBE": 1.53}, {"member": "(111), 6 cation planes thick", "note": "Its cell has 45 Å², with an electrode strained by up to 7%. It has doubts on a distorted electrode.", "r²SCAN+rVV10": 0.97, "PBEsol": 0.81, "LDA": 0.78, "RPBE": 0.87}], "agreement": {"margin": 0.05, "all methods": {"on_each_member's_sign": {"agree": 2, "disagree": 0}, "on_each_pair's_order": {"agree": 1, "disagree": 0}}, "PBEsol against r²SCAN+rVV10": {"on_each_member's_sign": {"agree": 2, "disagree": 0}, "on_each_pair's_order": {"agree": 1, "disagree": 0}, "mean_difference": -0.19, "mean_absolute_difference_as_percent_of_the_mean_size": 14.3, "mean_absolute_difference_in_changes_between_members_as_percent_of_their_mean_size": 8.5}, "LDA against r²SCAN+rVV10": {"on_each_member's_sign": {"agree": 2, "disagree": 0}, "on_each_pair's_order": {"agree": 1, "disagree": 0}, "mean_difference": -0.225, "mean_absolute_difference_as_percent_of_the_mean_size": 17.0, "mean_absolute_difference_in_changes_between_members_as_percent_of_their_mean_size": 9.9}, "RPBE against r²SCAN+rVV10": {"on_each_member's_sign": {"agree": 2, "disagree": 0}, "on_each_pair's_order": {"agree": 1, "disagree": 0}, "mean_difference": -0.125, "mean_absolute_difference_as_percent_of_the_mean_size": 9.4, "mean_absolute_difference_in_changes_between_members_as_percent_of_their_mean_size": 7.0}}}, {"quantity": "the electron barrier at the top electrode, with the polarisation pointing away from it, with HSE06's band edges, in eV", "methods_and_checks": ["Each is a shorted, periodic stack at 0 K, relaxed in r²SCAN+rVV10 in VASP from one domain, with interfaces that the learned potential PET-MAD proposed. The other methods are single points on that structure. The electrodes are strained onto the film, by amounts and in cells that can differ between members. An alloy is one ordered arrangement. A stack with an electrode of pure Fe, Co or Ni has collinear spin, and any other has no spin, even if it's magnetic. A barrier is the distance from the Fermi level to the film's band edge, extrapolated to its outermost cations along the straight line of the electrostatic potential at its middle's atoms, whose slope is the field. In a polar (001) fluorite that line is fitted with a tail from each face, which falls to 31% a plane, so its field is the one that the middle would have without the faces' distortions. The values with HSE06's edges are r²SCAN+rVV10's, moved by HSE06's shift of the edge in the film's bulk, so for one bulk their changes are r²SCAN+rVV10's own. These ideal interfaces miss our marks against measured ones, which are rough, oxidised and full of defects. Our 52 barriers with HSE06's edges are a mean of 0.6 eV (28%) off, counting three that we couldn't calculate as wholly wrong, and their changes between electrodes 0.47 eV (94%), with 71% of signs right. In GaN the Fermi level always came out too near the valence band, by up to 1.2 eV. In our own tests, HSE06 in the whole stack differed from its edges alone by a mean of 0.15 eV, and by up to 0.7 (25%). An electrode twice as thick moved two stacks' barriers by up to 0.07 eV (3%), and Quantum ESPRESSO matched VASP's PBEsol barriers to a mean of 0.01 eV (under 1%). Faces of nearly the same energy can have very different barriers, and the search can miss a lower one. Between HfO₂, Hf₀.₅Zr₀.₅O₂ and ZrO₂ on one electrode, beyond the usual shift between those films, 30% of the barriers differed by over 0.25 eV (14% of their mean), and the worst by 2.5 eV, which can reverse the change on switching. So such a difference may come from the face that was found, and not from the film or electrode."], "members": [{"member": "(001), 8 cation planes thick", "note": "Its cell has 79 Å², with an electrode strained by up to 5%.", "HSE06's edges on r²SCAN+rVV10's line-up": 1.62}, {"member": "(111), 6 cation planes thick", "note": "Its cell has 45 Å², with an electrode strained by up to 7%. It has doubts on a distorted electrode.", "HSE06's edges on r²SCAN+rVV10's line-up": 1.49}]}, {"quantity": "the electron barrier at the top electrode, with the polarisation pointing away from it, in eV", "methods_and_checks": ["Each is a shorted, periodic stack at 0 K, relaxed in r²SCAN+rVV10 in VASP from one domain, with interfaces that the learned potential PET-MAD proposed. The other methods are single points on that structure. The electrodes are strained onto the film, by amounts and in cells that can differ between members. An alloy is one ordered arrangement. A stack with an electrode of pure Fe, Co or Ni has collinear spin, and any other has no spin, even if it's magnetic. A barrier is the distance from the Fermi level to the film's band edge, extrapolated to its outermost cations along the straight line of the electrostatic potential at its middle's atoms, whose slope is the field. In a polar (001) fluorite that line is fitted with a tail from each face, which falls to 31% a plane, so its field is the one that the middle would have without the faces' distortions. These ideal interfaces miss our marks against measured ones, which are rough, oxidised and full of defects. Our 52 barriers with HSE06's edges are a mean of 0.6 eV (28%) off, counting three that we couldn't calculate as wholly wrong, and their changes between electrodes 0.47 eV (94%), with 71% of signs right. In GaN the Fermi level always came out too near the valence band, by up to 1.2 eV. In our own tests, HSE06 in the whole stack differed from its edges alone by a mean of 0.15 eV, and by up to 0.7 (25%). An electrode twice as thick moved two stacks' barriers by up to 0.07 eV (3%), and Quantum ESPRESSO matched VASP's PBEsol barriers to a mean of 0.01 eV (under 1%). Faces of nearly the same energy can have very different barriers, and the search can miss a lower one. Between HfO₂, Hf₀.₅Zr₀.₅O₂ and ZrO₂ on one electrode, beyond the usual shift between those films, 30% of the barriers differed by over 0.25 eV (14% of their mean), and the worst by 2.5 eV, which can reverse the change on switching. So such a difference may come from the face that was found, and not from the film or electrode."], "members": [{"member": "(001), 8 cation planes thick", "note": "Its cell has 79 Å², with an electrode strained by up to 5%.", "r²SCAN+rVV10": 1.2, "PBEsol": 1.0, "LDA": 0.95, "RPBE": 1.04}, {"member": "(111), 6 cation planes thick", "note": "Its cell has 45 Å², with an electrode strained by up to 7%. It has doubts on a distorted electrode.", "r²SCAN+rVV10": 1.07, "PBEsol": 0.91, "LDA": 0.88, "RPBE": 0.96}], "agreement": {"margin": 0.05, "all methods": {"on_each_member's_sign": {"agree": 2, "disagree": 0}, "on_each_pair's_order": {"agree": 1, "disagree": 0}}, "PBEsol against r²SCAN+rVV10": {"on_each_member's_sign": {"agree": 2, "disagree": 0}, "on_each_pair's_order": {"agree": 1, "disagree": 0}, "mean_difference": -0.18, "mean_absolute_difference_as_percent_of_the_mean_size": 15.9, "mean_absolute_difference_in_changes_between_members_as_percent_of_their_mean_size": 30.8}, "LDA against r²SCAN+rVV10": {"on_each_member's_sign": {"agree": 2, "disagree": 0}, "on_each_pair's_order": {"agree": 1, "disagree": 0}, "mean_difference": -0.22, "mean_absolute_difference_as_percent_of_the_mean_size": 19.4, "mean_absolute_difference_in_changes_between_members_as_percent_of_their_mean_size": 46.2}, "RPBE against r²SCAN+rVV10": {"on_each_member's_sign": {"agree": 2, "disagree": 0}, "on_each_pair's_order": {"agree": 1, "disagree": 0}, "mean_difference": -0.135, "mean_absolute_difference_as_percent_of_the_mean_size": 11.9, "mean_absolute_difference_in_changes_between_members_as_percent_of_their_mean_size": 38.5}}}, {"quantity": "the upward polarisation in the film's middle, as a share of the bulk's at the same strain, after relaxing from the upward state", "methods_and_checks": ["Each is a shorted, periodic stack at 0 K, relaxed in r²SCAN+rVV10 in VASP from one domain, with interfaces that the learned potential PET-MAD proposed. The other methods are single points on that structure. The electrodes are strained onto the film, by amounts and in cells that can differ between members. An alloy is one ordered arrangement. A stack with an electrode of pure Fe, Co or Ni has collinear spin, and any other has no spin, even if it's magnetic. The barriers' changes on switching also miss our mark. Eight are a mean of 0.7 eV (130%) from measured ones, which is worse than guessing no change. SrRuO₃'s screening length on BaTiO₃ is 2.1 and 3.4 times two measured ones. An electrode twice as thick moved two stacks' changes by 0.05 eV (14 and 10%). Faces of nearly the same energy can have very different barriers, and the search can miss a lower one. Between HfO₂, Hf₀.₅Zr₀.₅O₂ and ZrO₂ on one electrode, beyond the usual shift between those films, 30% of the barriers differed by over 0.25 eV (14% of their mean), and the worst by 2.5 eV, which can reverse the change on switching. So such a difference may come from the face that was found, and not from the film or electrode."], "members": [{"member": "(001), 8 cation planes thick", "note": "Its cell has 79 Å², with an electrode strained by up to 5%.", "r²SCAN+rVV10": 1.08}, {"member": "(111), 6 cation planes thick", "note": "Its cell has 45 Å², with an electrode strained by up to 7%. It has doubts on a distorted electrode.", "r²SCAN+rVV10": 1.01}]}, {"quantity": "the top electrode's electron barrier with the polarisation pointing away from it, less that with it pointing towards it, in eV", "methods_and_checks": ["Each is a shorted, periodic stack at 0 K, relaxed in r²SCAN+rVV10 in VASP from one domain, with interfaces that the learned potential PET-MAD proposed. The other methods are single points on that structure. The electrodes are strained onto the film, by amounts and in cells that can differ between members. An alloy is one ordered arrangement. A stack with an electrode of pure Fe, Co or Ni has collinear spin, and any other has no spin, even if it's magnetic. A barrier is the distance from the Fermi level to the film's band edge, extrapolated to its outermost cations along the straight line of the electrostatic potential at its middle's atoms, whose slope is the field. In a polar (001) fluorite that line is fitted with a tail from each face, which falls to 31% a plane, so its field is the one that the middle would have without the faces' distortions. A cubic electrode on a perovskite starts from one registry in both polarities, and otherwise each polarity has its own lowest interfaces. A change in their bonding can outweigh the imperfect screening, and reverse the sign. The barriers' changes on switching also miss our mark. Eight are a mean of 0.7 eV (130%) from measured ones, which is worse than guessing no change. SrRuO₃'s screening length on BaTiO₃ is 2.1 and 3.4 times two measured ones. An electrode twice as thick moved two stacks' changes by 0.05 eV (14 and 10%). Faces of nearly the same energy can have very different barriers, and the search can miss a lower one. Between HfO₂, Hf₀.₅Zr₀.₅O₂ and ZrO₂ on one electrode, beyond the usual shift between those films, 30% of the barriers differed by over 0.25 eV (14% of their mean), and the worst by 2.5 eV, which can reverse the change on switching. So such a difference may come from the face that was found, and not from the film or electrode."], "members": [{"member": "(001), 8 cation planes thick", "note": "Its cell has 79 Å², with an electrode strained by up to 5%.", "r²SCAN+rVV10": -0.48, "PBEsol": -0.46, "LDA": -0.48, "RPBE": -0.48}, {"member": "(111), 6 cation planes thick", "note": "Its cell has 45 Å², with an electrode strained by up to 7%. It has doubts on a distorted electrode.", "r²SCAN+rVV10": 0.1, "PBEsol": 0.09, "LDA": 0.1, "RPBE": 0.09}], "agreement": {"margin": 0.05, "all methods": {"on_each_member's_sign": {"agree": 2, "disagree": 0}, "on_each_pair's_order": {"agree": 1, "disagree": 0}}, "PBEsol against r²SCAN+rVV10": {"on_each_member's_sign": {"agree": 2, "disagree": 0}, "on_each_pair's_order": {"agree": 1, "disagree": 0}, "mean_difference": 0.005, "mean_absolute_difference_as_percent_of_the_mean_size": 5.2, "mean_absolute_difference_in_changes_between_members_as_percent_of_their_mean_size": 5.2}, "LDA against r²SCAN+rVV10": {"on_each_member's_sign": {"agree": 2, "disagree": 0}, "on_each_pair's_order": {"agree": 1, "disagree": 0}, "mean_difference": 0.0, "mean_absolute_difference_as_percent_of_the_mean_size": 0.0, "mean_absolute_difference_in_changes_between_members_as_percent_of_their_mean_size": 0.0}, "RPBE against r²SCAN+rVV10": {"on_each_member's_sign": {"agree": 2, "disagree": 0}, "on_each_pair's_order": {"agree": 1, "disagree": 0}, "mean_difference": -0.005, "mean_absolute_difference_as_percent_of_the_mean_size": 1.7, "mean_absolute_difference_in_changes_between_members_as_percent_of_their_mean_size": 1.7}}}, {"quantity": "the top electrode's effective screening length, in Å", "methods_and_checks": ["Each is a shorted, periodic stack at 0 K, relaxed in r²SCAN+rVV10 in VASP from one domain, with interfaces that the learned potential PET-MAD proposed. The other methods are single points on that structure. The electrodes are strained onto the film, by amounts and in cells that can differ between members. An alloy is one ordered arrangement. A stack with an electrode of pure Fe, Co or Ni has collinear spin, and any other has no spin, even if it's magnetic. A barrier is the distance from the Fermi level to the film's band edge, extrapolated to its outermost cations along the straight line of the electrostatic potential at its middle's atoms, whose slope is the field. In a polar (001) fluorite that line is fitted with a tail from each face, which falls to 31% a plane, so its field is the one that the middle would have without the faces' distortions. The effective screening length is ε₀ times the barrier's change on switching, over the displacement field's. A cubic electrode on a perovskite starts from one registry in both polarities, and otherwise each polarity has its own lowest interfaces. A change in their bonding can outweigh the imperfect screening, and reverse the sign. The barriers' changes on switching also miss our mark. Eight are a mean of 0.7 eV (130%) from measured ones, which is worse than guessing no change. SrRuO₃'s screening length on BaTiO₃ is 2.1 and 3.4 times two measured ones. An electrode twice as thick moved two stacks' changes by 0.05 eV (14 and 10%). Faces of nearly the same energy can have very different barriers, and the search can miss a lower one. Between HfO₂, Hf₀.₅Zr₀.₅O₂ and ZrO₂ on one electrode, beyond the usual shift between those films, 30% of the barriers differed by over 0.25 eV (14% of their mean), and the worst by 2.5 eV, which can reverse the change on switching. So such a difference may come from the face that was found, and not from the film or electrode."], "members": [{"member": "(001), 8 cation planes thick", "note": "Its cell has 79 Å², with an electrode strained by up to 5%.", "r²SCAN+rVV10": -0.035}, {"member": "(111), 6 cation planes thick", "note": "Its cell has 45 Å², with an electrode strained by up to 7%. It has doubts on a distorted electrode.", "r²SCAN+rVV10": 0.014}]}, {"quantity": "the field along the polarisation, in MV/cm", "methods_and_checks": ["Each is a shorted, periodic stack at 0 K, relaxed in r²SCAN+rVV10 in VASP from one domain, with interfaces that the learned potential PET-MAD proposed. The other methods are single points on that structure. The electrodes are strained onto the film, by amounts and in cells that can differ between members. An alloy is one ordered arrangement. A stack with an electrode of pure Fe, Co or Ni has collinear spin, and any other has no spin, even if it's magnetic. A barrier is the distance from the Fermi level to the film's band edge, extrapolated to its outermost cations along the straight line of the electrostatic potential at its middle's atoms, whose slope is the field. In a polar (001) fluorite that line is fitted with a tail from each face, which falls to 31% a plane, so its field is the one that the middle would have without the faces' distortions. A cubic electrode on a perovskite starts from one registry in both polarities, and otherwise each polarity has its own lowest interfaces. A change in their bonding can outweigh the imperfect screening, and reverse the sign. The barriers' changes on switching also miss our mark. Eight are a mean of 0.7 eV (130%) from measured ones, which is worse than guessing no change. SrRuO₃'s screening length on BaTiO₃ is 2.1 and 3.4 times two measured ones. An electrode twice as thick moved two stacks' changes by 0.05 eV (14 and 10%). Faces of nearly the same energy can have very different barriers, and the search can miss a lower one. Between HfO₂, Hf₀.₅Zr₀.₅O₂ and ZrO₂ on one electrode, beyond the usual shift between those films, 30% of the barriers differed by over 0.25 eV (14% of their mean), and the worst by 2.5 eV, which can reverse the change on switching. So such a difference may come from the face that was found, and not from the film or electrode."], "members": [{"member": "(001), 8 cation planes thick", "note": "Its cell has 79 Å², with an electrode strained by up to 5%.", "r²SCAN+rVV10": 2.73, "PBEsol": 2.64, "LDA": 2.72, "RPBE": 2.76}, {"member": "(111), 6 cation planes thick", "note": "Its cell has 45 Å², with an electrode strained by up to 7%. It has doubts on a distorted electrode.", "r²SCAN+rVV10": -0.67, "PBEsol": -0.63, "LDA": -0.67, "RPBE": -0.62}], "agreement": {"margin": 0.3, "all methods": {"on_each_member's_sign": {"agree": 2, "disagree": 0}, "on_each_pair's_order": {"agree": 1, "disagree": 0}}, "PBEsol against r²SCAN+rVV10": {"on_each_member's_sign": {"agree": 2, "disagree": 0}, "on_each_pair's_order": {"agree": 1, "disagree": 0}, "mean_difference": -0.025, "mean_absolute_difference_as_percent_of_the_mean_size": 3.8, "mean_absolute_difference_in_changes_between_members_as_percent_of_their_mean_size": 3.8}, "LDA against r²SCAN+rVV10": {"on_each_member's_sign": {"agree": 2, "disagree": 0}, "on_each_pair's_order": {"agree": 1, "disagree": 0}, "mean_difference": -0.005, "mean_absolute_difference_as_percent_of_the_mean_size": 0.3, "mean_absolute_difference_in_changes_between_members_as_percent_of_their_mean_size": 0.3}, "RPBE against r²SCAN+rVV10": {"on_each_member's_sign": {"agree": 2, "disagree": 0}, "on_each_pair's_order": {"agree": 1, "disagree": 0}, "mean_difference": 0.04, "mean_absolute_difference_as_percent_of_the_mean_size": 2.4, "mean_absolute_difference_in_changes_between_members_as_percent_of_their_mean_size": 0.6}}}]}